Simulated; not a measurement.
{"formula": "Ca3Zn3Al", "space_group": "C2/m", "property": "relaxed structure and formation energy", "method": {"name": "r²SCAN", "program": "dft", "known_error": "On alloys and other crystals with few anions or none in our tests, it missed measured formation enthalpies by 0.05 eV per atom and volumes by 1.5% on average. Its competing phases and elements may have used any of our builds. Put on one zero, their energies agreed within 0.13 meV per atom in nine of ten, but about one magnetic run in fifty ended in another state."}, "notes": ["A learned potential took the relaxation's first steps, and DFT finished it. No distortion of lower symmetry was looked for, except any that an order of spins or orbitals brings, so the crystal may be unstable against one.", "The hull is built from a list of measured and predicted phases of these elements, in the same method. Most of those were relaxed by a learned potential and then loosely by DFT, which in a few left the potential's cell as it was.", "The states at the Fermi level are averaged over about 0.1 eV.", "A label such as Ca1 counts that element's sites, in the structure's order.", "The formation energy is relative to fcc Ca, hcp Zn and fcc Al."], "values": {"formation_energy_eV_per_atom": -0.288, "energy_above_hull_meV_per_atom": 18, "cohesive_energy_eV_per_atom": 2.32, "band_gap_eV": 0.0, "states_at_fermi_level_per_eV_per_atom": 0.55, "unenhanced_sommerfeld_coefficient_mJ_per_K2_per_mol_of_atoms": 1.3, "density_g_per_cm3": 3.36, "volume_Å3_per_atom": 24.23, "magnetic_order": "none", "dimensions_of_bonding": 3, "is_polar": false, "nearest_neighbours_Å": {"Zn–Al": 2.58, "Zn–Zn": 2.58, "Ca–Zn": 3.1}, "neighbours": {"Ca1": "6 Zn (2 at 3.10, 2 at 3.14 and 2 at 3.19 Å), 4 Al (2 at 3.22, 1 at 3.25 and 1 at 3.30 Å) and 4 Ca (1 at 3.69, 2 at 3.79 and 1 at 3.91 Å) [1 more Zn at 3.71 Å]", "Ca2": "7 Zn at 3.15 to 3.34 Å and 6 Ca at 3.86 to 3.95 Å", "Ca3": "6 Zn at 3.12 to 3.38 Å, 2 Al at 3.43 Å and 6 Ca at 3.79 to 3.91 Å", "Zn1": "3 Al (2 at 2.58 and 1 at 2.68 Å), 1 Zn at 2.65 Å and 5 Ca (2 at 3.10, 1 at 3.16 and 2 at 3.19 Å)", "Zn2": "2 Zn at 2.58 Å (117° apart) and 7 Ca at 3.15 to 3.34 Å", "Zn3": "1 Zn at 2.58 Å, 1 Al at 2.71 Å (Zn–Zn–Al 122°) and 7 Ca at 3.12 to 3.38 Å", "Al": "4 Zn (2 at 2.58, 1 at 2.68 and 1 at 2.71 Å), 6 Ca at 3.22 to 3.43 Å and 2 Al at 3.38 Å"}, "lowest_mixture_of_other_formulas": [{"formula": "Ca2Zn2Al", "space_group": "Immm", "share_of_atoms": 0.714, "formation_energy_eV_per_atom": -0.328, "structure_is_by_analogy": true}, {"formula": "CaZn", "space_group": "Pnma", "share_of_atoms": 0.286, "formation_energy_eV_per_atom": -0.252, "structure_is_by_analogy": true}], "energy_above_that_mixture_meV_per_atom": 18}, "structure": {"cell": {"a": 11.238, "b": 4.35, "c": 14.782, "beta": 110.15}, "sites": [["Ca", "4i", 0.0241, 0, 0.3828], ["Ca", "4i", 0.1053, 0, 0.9204], ["Ca", "4i", 0.2505, 0, 0.2329], ["Zn", "4i", 0.3749, 0, 0.4603], ["Zn", "4i", 0.4029, 0, 0.9213], ["Zn", "4i", 0.446, 0, 0.7607], ["Al", "4i", 0.2546, 0, 0.5887]], "relaxed_in": "r²SCAN", "before_relaxation": {"source": "a calculated one from the Alexandria database", "space_group": "C2/m", "cell": {"a": 11.226, "b": 4.402, "c": 14.888, "beta": 110.13}, "sites": [["Ca", "4i", 0.0261, 0, 0.3837], ["Ca", "4i", 0.1058, 0, 0.9202], ["Ca", "4i", 0.2516, 0, 0.2333], ["Zn", "4i", 0.373, 0, 0.4596], ["Zn", "4i", 0.4005, 0, 0.9211], ["Zn", "4i", 0.4482, 0, 0.761], ["Al", "4i", 0.2549, 0, 0.5921]]}}, "notes_on_the_results": {"notes": ["Another structure of this formula, one built by analogy with a form of Ca₃Ni₃Al, in space group Cmcm, lies 15 meV per atom below the crystal. That structure has a formation energy of −0.303 eV per atom and 23.7 Å³ per atom, and is listed with 14 atoms in its primitive cell. On its own mesh of k-points, that structure's gap is zero in r²SCAN.", "The relaxed crystal is itself among the listed phases, one from Alexandria.", "No lower state came from starting with parallel or opposed spins. The first, coarse run had moments, which died in the relaxation."]}, "run_times": {"relaxation_and_ground_state": ["The learned potential PET-MAD, first guess at the structure, which DFT may not use (14 atoms): 10 s on 4 vCPUs (Intel Xeon).", "r²SCAN single point (14 atoms, 36 k-points, spin-polarised): 25 s on 4 vCPUs (AMD EPYC).", "r²SCAN single point, 10 runs (14 atoms): from 7 s (120 k-points, light settings) to 23 s (120 k-points, spin-polarised, light settings) on 16 vCPUs (AMD EPYC), summing to 2.4 min.", "r²SCAN relaxation, 2 runs (14 atoms): 25 s (288 k-points, 5 steps) and 39 s (120 k-points, spin-polarised, 6 steps) on 16 vCPUs (AMD EPYC).", "r²SCAN single point with band energies (14 atoms, 144 k-points, bands at 232 k-points): 22 s on 16 vCPUs (AMD EPYC).", "Together these used 63 vCPU-minutes."]}}